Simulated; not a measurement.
{"formula": "Rb2S5", "space_group": "P2_12_12_1", "property": "orbital make-up of the electronic states", "method": {"name": "r²SCAN+rVV10, with Löwdin's projections of the states", "program": "our DFT code", "known_error": "In our tests on 61 crystals, our DFT code and VASP agreed within 0.05 eV on a centre and 1 point on a share nine times in ten, but another choice of orbitals often changes a share by 10 to 60% of itself, and typically moves a centre by 0.1 eV, or by 0.3 for an early metal's d and 0.7 for a metal's p."}, "notes": ["Our DFT code projects the states on free atoms' orbitals, made orthogonal by Löwdin's method, and our own script averages over energy, so counts and shares are approximate.", "A shell's centre is the mean energy of the middle 80% of its filled states, over all its element's atoms, and its marks are the means around their 10% and 90% points. Its count includes its share of the bonds, so a formally empty shell has one too.", "Energies are from the valence-band top, and states are counted down to −17 eV. A shell may have gaps between its marks, so its centre is a mean and needn't be a level. Weight in a distant band can pull a mark far out, and the centre too.", "The shares of the highest filled and the lowest empty state are means over any states that are degenerate with them. Those within 0.3 eV can differ, since a flatter band nearby can outweigh that state.", "The rest of the states lies in shells that aren't named, such as most elements' outer s, or in no orbital, as between the atoms. Most metals' empty p shells aren't projected on, so their neighbours' counts and shares take in part of that weight.", "These states are calculated without spin–orbit coupling, which would split Rb 4p.", "The remaining notes are on the crystal's structure and ground state.", "The gap in r²SCAN+rVV10 is typically 20 to 30% too narrow, by our tests."], "caution": "The crystal's structure or ground state is in some doubt; see the notes after the results.", "values": {"filled_shells": {"Rb 4p": {"electrons_per_atom": 6.0, "centre_eV": -10.58, "lower_mark_eV": -10.8, "upper_mark_eV": -10.4}, "S 3p": {"electrons_per_atom": 4.4, "centre_eV": -3.1, "lower_mark_eV": -8.4, "upper_mark_eV": -0.3}}, "shares_within_0.3_eV_of_the_valence_band_top_percent": {"S 3p": 96, "the rest": 4}, "shares_within_0.3_eV_of_the_conduction_band_bottom_percent": {"S 3p": 73, "the rest": 27}, "shares_of_the_highest_filled_state_percent": {"S 3p": 96, "the rest": 4}, "shares_of_the_lowest_empty_state_percent": {"S 3p": 70, "the rest": 30}}, "structure": {"cell": {"a": 6.551, "b": 6.833, "c": 17.374}, "sites": [["Rb", "4a", 0.0783, 0.2532, 0.1607], ["Rb", "4a", 0.1108, 0.4192, 0.5152], ["S", "4a", 0.05, 0.7567, 0.1574], ["S", "4a", 0.0585, 0.6121, 0.8042], ["S", "4a", 0.0711, 0.3705, 0.8771], ["S", "4a", 0.088, 0.9212, 0.5233], ["S", "4a", 0.25, 0.8285, 0.8486]], "relaxed_in": "r²SCAN+rVV10", "starting_structure": "a measured one from the Crystallography Open Database"}, "ground_state": {"method": "r²SCAN+rVV10", "program": "our DFT code", "energy_above_hull_meV_per_atom": 0, "magnetic_order": "none"}, "notes_on_the_results": {"notes": ["The highest energy at which Rb 4p holds most of the states is −10.25 eV, and the next band begins 0.55 eV above that.", "The remaining notes are on the crystal's structure and ground state.", "Learned potentials relaxed some other structures of this formula and put them higher, and DFT didn't calculate them, so one may still be lower."]}, "run_times": {"this_property": ["Our DFT code, r²SCAN+rVV10 single point with density of states (28 atoms, 48 k-points, 288-point k-mesh for the density of states): 2.2 min on 16 vCPUs (AMD EPYC)."]}}